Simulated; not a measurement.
{"formula": "Y2RhCu", "space_group": "P4/mmm", "property": "orbital make-up of the electronic states", "method": {"name": "r²SCAN, with Löwdin's projections of the states", "program": "our DFT code", "known_error": "In our tests on 61 crystals, our DFT code and VASP agreed within 0.05 eV on a centre and 1 point on a share nine times in ten, but another choice of orbitals often changes a share by 10 to 60% of itself, and typically moves a centre by 0.1 eV, or by 0.3 for an early metal's d and 0.7 for a metal's p."}, "notes": ["Our DFT code projects the states on free atoms' orbitals, made orthogonal by Löwdin's method, and our own script averages over energy, so counts and shares are approximate.", "A shell's centre is the mean energy of the middle 80% of its filled states, over all its element's atoms, and its marks are the means around their 10% and 90% points. Its count includes its share of the bonds, so a formally empty shell has one too.", "Energies are from the Fermi level, and states are counted down to −12 eV, or −17 for Y 4d. A shell may have gaps between its marks, so its centre is a mean and needn't be a level. Weight in a distant band can pull a mark far out, and the centre too.", "Densities of states are of both spins, and are converged to about 5%, except beside narrow peaks and in dips. Those at the Fermi level are averaged over about 0.1 eV, so beside a steep edge they take in its tail.", "The rest of the states lies in shells that aren't named, such as most elements' outer s, or in no orbital, as between the atoms. Most metals' empty p shells aren't projected on, so their neighbours' counts and shares take in part of that weight.", "The d shell of Y is wide enough to take in part of the neighbours' states, so its weight in the filled states and at the Fermi level can be too high."], "caution": "The crystal's structure or ground state is in some doubt; see the notes after the results.", "structure": {"cell": {"a": 4.85, "c": 3.455}, "sites": [["Y", "2e", 0, 0.5, 0.5], ["Rh", "1a", 0, 0, 0], ["Cu", "1c", 0.5, 0.5, 0]], "relaxed_in": "r²SCAN", "starting_structure": "a calculated one from the Open Quantum Materials Database"}, "values": {"filled_shells": {"Y 4d": {"electrons_per_atom": 2.1, "centre_eV": -2.24, "lower_mark_eV": -3.9, "upper_mark_eV": -0.4}, "Rh 4d": {"electrons_per_atom": 8.4, "centre_eV": -2.37, "lower_mark_eV": -3.3, "upper_mark_eV": -1.5}, "Cu 3d": {"electrons_per_atom": 9.7, "centre_eV": -3.28, "lower_mark_eV": -3.6, "upper_mark_eV": -2.6}}, "states_at_the_fermi_level_per_eV_per_atom": 0.59, "mean_states_per_eV_per_atom_in_ranges_from_the_fermi_level": {"−1.5 to 0 eV": 0.52, "−0.3 to 0 eV": 0.55, "0 to 0.3 eV": 0.65, "0 to 1.5 eV": 0.68}, "shares_at_the_fermi_level_percent": {"Y 4d": 53, "Rh 4d": 17, "Cu 3d": 5, "the rest": 25}, "states_at_the_fermi_level_per_eV_per_atom_of_its_element": {"Y 4d": 0.62, "Rh 4d": 0.41, "Cu 3d": 0.11}}, "ground_state": {"method": "r²SCAN", "program": "our DFT code", "energy_above_hull_meV_per_atom": 40, "magnetic_order": "none"}, "notes_on_the_results": {"notes": ["Within 1.5 eV of the Fermi level the density of states, per eV and atom and averaged over about 0.1 eV, is highest (0.84) at +1.05 eV. Within 1.5 eV of the Fermi level it is lowest (0.38) at −1.10 eV.", "The remaining notes are on the crystal's structure and ground state.", "The crystal lies 40 meV per atom above another structure of this formula, one from OQMD in space group P2_1/m."]}, "run_times": {"this_property": ["Our DFT code, r²SCAN single point with density of states (4 atoms, 640 k-points, 3,724-point k-mesh for the density of states): 42 s on 4 vCPUs (Intel Xeon)."]}}